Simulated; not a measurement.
{"material": "VPt₂ on SiGe(110)", "family": "metallic compounds on silicon and germanium", "design": {"semiconductor": "SiGe", "face": "(110)", "contact": "VPt2"}, "name": "VPt₂ on SiGe(110)", "semiconductor": "SiGe", "semiconductor_face": "(110)", "contact": "VPt2", "contact_structure": "relaxed from COD 1538092", "contact_space_group": "Immm", "spin": "none, so any magnetic order is left out", "terminating_element": null, "segregated_element": null, "method": "Periodic cells of alternating semiconductor and contact, each with two interfaces and its own orientation of the contact, which takes the strain. The learned potential PET-MAD chose each cell's endings and arrangement. Our DFT code then relaxed all but the semiconductor's middle in r²SCAN (PAW, 480 eV). A barrier joins r²SCAN's Fermi level to the bulk's HSE06 band edges through the electrostatic potential in that middle, with spin–orbit coupling in the valence edge. It and the interface energy are means of the cell's two interfaces. The interface energy is against the bulk semiconductor and the strained contact, whose strain energy is the learned potential's, at the chemical potentials given, which are in the middle of any range that is left free, and against the pure element for any added atoms. That with no reservoir has each cell at the potentials that favour it least, of those that the two crystals allow. A relaxation has settled once its forces are under 0.12 eV/Å and the next step promises under 0.03 eV, or once they are under 0.35 eV/Å and two steps have gained under 0.03 eV.", "check_against_measurements": {"summary": "This method failed its comparison with measurements on such contacts. Against published barriers of 12 compound contacts on Si and Ge, half of them sputtered nitrides and most with one reading, it was 0.30 eV off (root mean square). The difference between two contacts was 0.36 eV off, which is worse than the 0.26 eV of predicting none, and had the right sign in only 7 of 18 pairs that differ by 0.2 eV or more. Three of the nitrides, including the worst miss, had an amorphous layer at the interface, which the calculation lacks, but it fails without them too. SiGe and interface energies are unchecked. So these values are this method's, and aren't known to be a real contact's.", "properties": {}}, "notes": ["every interface is clean and at 0 K; the search lets the outer 3 to 4 Å of each crystal mix, which for a reactive metal can take up most or all of the contact, as that may be only 11 Å thick", "the search is short and can miss the lowest arrangement, and the barriers have no image lowering or band bending", "the k-mesh is shifted to leave out the zone's centre, so states at a band's very edge aren't sampled; a negative barrier means that the Fermi level lies in the band, and its size is rough", "VASP supplied the band edges' small steps from the k-mesh to the true extrema, and the spin–orbit shift", "SiGe is an ordered crystal, which stands for the alloy with equal parts"], "caution": "Some of these results are doubtful; see the notes after them.", "electron_barrier_eV": 0.93, "hole_barrier_eV": 0.11, "hse06_band_gap_eV": 1.03, "interface_energy_J_per_m2": -0.43, "interface_energy_with_no_reservoir_J_per_m2": 0.24, "values_are": "means over the cells", "cells_without_a_result": 0, "barrier_standard_error_eV": 0.13, "barrier_standard_error_is": "from these cells' scatter", "chemical_potentials_against_the_elements_eV": {"Si": 0.01, "Ge": 0.01, "V": -0.91, "Pt": -0.45}, "cells": [{"contact_face": "(001)", "contact_strains_percent": [3.3, 1.9], "area_angstrom2": 43.5, "formula": "Ge29Pt32Si27V12", "electron_barrier_eV": 1.06, "hole_barrier_eV": -0.03, "interface_energy_J_per_m2": -0.66, "k_mesh": [4, 4, 1], "largest_force_eV_per_angstrom": 0.102, "relaxation_settled": true, "thickest_mixed_layer_angstrom": 2.5, "contact_atoms": 44, "contact_atoms_over_3.6_angstrom_from_the_semiconductors": 20, "structure_from_the_learned_potential": {"lattice_angstrom": [[3.921, 5.545, 0.0], [-3.921, 5.545, 0.0], [-3.582, 0.084, 42.023]], "species": ["V", "V", "V", "V", "Pt", "Pt", "Pt", "Pt", "Si", "Si", "Pt", "Si", "Ge", "Pt", "Pt", "Pt", "Ge", "Ge", "Si", "Si", "Ge", "Ge", "Ge", "Ge", "Si", "Si", "Si", "Si", "Ge", "Ge", "Si", "Si", "Ge", "Ge", "Si", "Si", "Ge", "Ge", "Si", "Si", "Ge", "Ge", "Si", "Si", "Ge", "Ge", "Si", "Si", "Ge", "Ge", "Si", "Si", "Ge", "Ge", "Si", "Si", "Ge", "Ge", "Ge", "Ge", "Si", "Si", "Ge", "Ge", "Pt", "Pt", "Pt", "Pt", "Ge", "Ge", "Si", "Si", "Pt", "Pt", "Pt", "Pt", "V", "V", "V", "V", "Pt", "Pt", "Pt", "Pt", "Pt", "Pt", "Pt", "Pt", "V", "V", "V", "V", "Pt", "Pt", "Pt", "Pt", "Pt", "Pt", "Pt", "Pt"], "cartesian_positions_angstrom": [[-0.408, 3.191, -17.062], [3.515, 5.882, -16.998], [-0.393, 6.026, -16.947], [-0.406, 8.691, -16.888], [-2.218, 4.576, -15.543], [1.555, 7.34, -15.52], [1.513, 4.558, -15.514], [-2.58, 7.299, -15.492], [-0.371, 3.451, -14.465], [-0.35, 10.259, -14.353], [-0.599, 7.876, -13.664], [-1.994, 5.854, -13.428], [1.084, 6.054, -13.392], [-0.452, 1.362, -13.27], [-0.196, 4.286, -12.128], [0.316, 9.978, -11.98], [2.039, 3.116, -11.68], [1.921, 8.193, -11.593], [-0.063, 5.45, -9.978], [-3.825, 5.544, -9.93], [-1.913, 7.006, -9.777], [1.942, 6.746, -9.653], [-0.028, 4.147, -7.916], [0.038, 9.739, -7.893], [1.944, 8.279, -7.828], [1.983, 2.818, -7.839], [-3.905, 5.542, -5.899], [-0.012, 5.523, -5.919], [-1.951, 6.947, -5.887], [1.958, 6.91, -5.864], [-1.96, 8.317, -3.921], [-1.96, 2.772, -3.921], [0.0, 9.703, -3.921], [0.0, 4.158, -3.921], [0.0, 0.0, -1.96], [0.0, 5.545, -1.96], [-1.96, 6.931, -1.96], [1.96, 6.931, -1.96], [-1.96, 8.317, 0.0], [-1.96, 2.772, 0.0], [0.0, 9.703, 0.0], [0.0, 4.158, 0.0], [-3.921, 5.545, 1.96], [0.0, 5.545, 1.96], [-1.96, 6.931, 1.96], [1.96, 6.931, 1.96], [1.96, 2.772, 3.921], [-1.96, 2.772, 3.921], [0.0, 9.703, 3.921], [0.0, 4.158, 3.921], [-3.927, 5.525, 5.925], [0.0, 5.534, 5.903], [-1.963, 6.92, 5.869], [1.96, 6.928, 5.872], [-1.968, 2.786, 7.819], [1.955, 2.766, 7.822], [0.005, 4.164, 7.888], [-0.015, 9.716, 7.936], [-1.963, 6.828, 9.684], [1.952, 6.908, 9.715], [0.017, 5.489, 9.933], [3.899, 5.479, 10.028], [-1.941, 3.019, 11.549], [1.951, 2.729, 11.65], [0.085, 4.359, 12.033], [-0.022, 9.846, 12.154], [-0.415, 1.777, 13.124], [-1.692, 6.233, 13.117], [1.424, 5.952, 13.381], [-0.394, 8.162, 14.128], [-3.754, 5.382, 14.393], [-0.029, 3.73, 14.466], [1.587, 7.429, 15.454], [1.395, 1.911, 15.501], [2.02, 4.659, 15.524], [-1.848, 4.682, 15.614], [-0.059, 6.06, 17.011], [-0.062, 8.829, 17.0], [-0.08, 0.402, 17.09], [-0.078, 3.327, 17.119], [1.875, 4.652, 18.251], [1.919, 7.426, 18.205], [-2.047, 4.654, 18.29], [-2.019, 7.424, 18.206], [-0.063, 6.044, 19.681], [-0.074, 8.805, 19.676], [-0.073, 0.5, 19.716], [-0.064, 3.261, 19.723], [-2.023, 7.424, 21.034], [1.888, 4.65, 21.036], [1.9, 7.419, 21.039], [-2.028, 4.653, 21.046], [-0.064, 6.038, 22.371], [-0.061, 8.805, 22.35], [-0.068, 0.488, 22.399], [-0.072, 3.259, 22.401], [-2.015, 7.42, 23.812], [1.884, 4.645, 23.798], [1.898, 7.419, 23.838], [-2.03, 4.647, 23.812]]}, "structure_relaxed_in_r2scan": {"lattice_angstrom": [[3.921, 5.545, 0.0], [-3.921, 5.545, 0.0], [-3.896, 0.155, 41.981]], "species": ["V", "V", "V", "V", "Pt", "Pt", "Pt", "Pt", "Si", "Si", "Pt", "Si", "Ge", "Pt", "Pt", "Pt", "Ge", "Ge", "Si", "Si", "Ge", "Ge", "Ge", "Ge", "Si", "Si", "Si", "Si", "Ge", "Ge", "Si", "Si", "Ge", "Ge", "Si", "Si", "Ge", "Ge", "Si", "Si", "Ge", "Ge", "Si", "Si", "Ge", "Ge", "Si", "Si", "Ge", "Ge", "Si", "Si", "Ge", "Ge", "Si", "Si", "Ge", "Ge", "Ge", "Ge", "Si", "Si", "Ge", "Ge", "Pt", "Pt", "Pt", "Pt", "Ge", "Ge", "Si", "Si", "Pt", "Pt", "Pt", "Pt", "V", "V", "V", "V", "Pt", "Pt", "Pt", "Pt", "Pt", "Pt", "Pt", "Pt", "V", "V", "V", "V", "Pt", "Pt", "Pt", "Pt", "Pt", "Pt", "Pt", "Pt"], "cartesian_positions_angstrom": [[-0.019, 3.095, -16.953], [3.911, 5.904, -16.919], [0.004, 5.928, -16.915], [-0.014, 8.664, -16.948], [-1.936, 4.545, -15.521], [1.871, 7.291, -15.424], [1.98, 4.526, -15.53], [-2.059, 7.277, -15.4], [0.018, 3.626, -14.467], [0.032, 9.184, -14.465], [-0.105, 7.284, -13.131], [-1.987, 5.713, -13.405], [1.929, 5.724, -13.322], [0.024, 1.738, -13.106], [-0.088, 4.473, -12.109], [0.062, 10.017, -12.102], [1.968, 2.802, -11.647], [1.958, 8.318, -11.636], [-0.031, 5.475, -9.924], [-3.924, 5.479, -9.917], [-1.975, 6.882, -9.655], [1.939, 6.842, -9.668], [-0.017, 4.165, -7.874], [-0.006, 9.698, -7.874], [1.957, 8.315, -7.792], [1.943, 2.787, -7.776], [-3.93, 5.534, -5.903], [-0.007, 5.532, -5.897], [-1.966, 6.918, -5.854], [1.95, 6.92, -5.858], [-1.96, 8.317, -3.921], [-1.96, 2.772, -3.921], [0.0, 9.703, -3.921], [0.0, 4.158, -3.921], [0.0, 0.0, -1.96], [0.0, 5.545, -1.96], [-1.96, 6.931, -1.96], [1.96, 6.931, -1.96], [-1.96, 8.317, 0.0], [-1.96, 2.772, 0.0], [0.0, 9.703, 0.0], [0.0, 4.158, 0.0], [-3.921, 5.545, 1.96], [0.0, 5.545, 1.96], [-1.96, 6.931, 1.96], [1.96, 6.931, 1.96], [1.96, 2.772, 3.921], [-1.96, 2.772, 3.921], [0.0, 9.703, 3.921], [0.0, 4.158, 3.921], [-3.93, 5.528, 5.909], [0.006, 5.538, 5.888], [-1.964, 6.911, 5.85], [1.962, 6.929, 5.862], [-1.954, 2.788, 7.795], [1.958, 2.767, 7.78], [0.014, 4.161, 7.853], [-0.007, 9.703, 7.897], [-1.979, 6.82, 9.647], [1.953, 6.886, 9.692], [0.007, 5.492, 9.888], [3.905, 5.452, 9.979], [-1.878, 3.035, 11.52], [1.961, 2.695, 11.643], [0.126, 4.413, 11.994], [-0.026, 9.817, 12.096], [-0.342, 1.88, 13.18], [-1.599, 6.251, 13.119], [1.558, 5.953, 13.345], [-0.342, 8.176, 14.163], [-3.619, 5.395, 14.29], [0.066, 3.824, 14.461], [1.656, 7.418, 15.462], [1.388, 1.896, 15.48], [2.171, 4.638, 15.494], [-1.764, 4.703, 15.623], [0.024, 6.036, 16.996], [0.049, 8.903, 16.989], [-0.009, 0.392, 17.063], [-0.005, 3.339, 17.101], [1.951, 4.65, 18.224], [2.006, 7.436, 18.188], [-1.967, 4.668, 18.288], [-1.922, 7.431, 18.174], [0.019, 6.044, 19.676], [0.004, 8.824, 19.68], [0.002, 0.502, 19.699], [0.013, 3.271, 19.701], [-1.936, 7.437, 21.039], [1.968, 4.663, 21.001], [1.969, 7.436, 21.054], [-1.95, 4.665, 21.009], [0.011, 6.062, 22.374], [0.014, 8.811, 22.365], [0.012, 0.522, 22.386], [0.013, 3.266, 22.379], [-1.937, 7.44, 23.833], [1.97, 4.674, 23.783], [1.973, 7.439, 23.851], [-1.959, 4.674, 23.784]]}}, {"contact_face": "(001)", "contact_strains_percent": [3.3, 1.9], "area_angstrom2": 65.2, "formula": "Ge39Pt48Si38V18", "electron_barrier_eV": 0.79, "hole_barrier_eV": 0.24, "interface_energy_J_per_m2": -0.2, "rough_electron_barriers_at_the_semiconductors_upper_and_lower_faces_from_the_field_in_its_middle_eV": [0.72, 0.86], "k_mesh": [4, 4, 1], "largest_force_eV_per_angstrom": 0.109, "relaxation_settled": true, "thickest_mixed_layer_angstrom": 3.6, "contact_atoms": 66, "contact_atoms_over_3.6_angstrom_from_the_semiconductors": 32, "structure_from_the_learned_potential": {"lattice_angstrom": [[3.921, 5.545, 0.0], [-7.841, 5.545, 0.0], [-3.028, 3.047, 39.619]], "species": ["V", "V", "V", "V", "V", "V", "Pt", "Pt", "Pt", "Pt", "Pt", "Pt", "Si", "Ge", "Si", "Pt", "Si", "Ge", "Ge", "Pt", "Pt", "Ge", "Pt", "Si", "Si", "Pt", "Pt", "Ge", "Ge", "Si", "Ge", "Ge", "Ge", "Si", "Si", "Si", "Si", "Si", "Si", "Ge", "Ge", "Ge", "Si", "Si", "Si", "Ge", "Ge", "Ge", "Si", "Si", "Si", "Ge", "Ge", "Ge", "Si", "Si", "Si", "Ge", "Ge", "Ge", "Si", "Si", "Si", "Ge", "Ge", "Ge", "Si", "Si", "Si", "Ge", "Ge", "Ge", "Si", "Si", "Si", "Ge", "Ge", "Ge", "Ge", "Ge", "Si", "Si", "Si", "Ge", "Ge", "Si", "Si", "Si", "Ge", "Pt", "Pt", "Pt", "Ge", "Pt", "Pt", "Ge", "Si", "Ge", "Si", "Pt", "Ge", "Pt", "Pt", "Pt", "Pt", "Pt", "Pt", "V", "V", "V", "V", "V", "V", "Pt", "Pt", "Pt", "Pt", "Pt", "Pt", "Pt", "Pt", "Pt", "Pt", "Pt", "Pt", "V", "V", "V", "V", "V", "V", "Pt", "Pt", "Pt", "Pt", "Pt", "Pt", "Pt", "Pt", "Pt", "Pt", "Pt", "Pt"], "cartesian_positions_angstrom": [[-4.788, 5.365, -16.016], [0.303, 7.197, -16.032], [-3.796, 9.922, -15.979], [1.583, 3.493, -15.962], [-2.327, 6.298, -15.918], [-0.974, 2.569, -15.906], [-4.288, 7.577, -14.455], [-2.992, 3.849, -14.491], [-0.481, 5.083, -14.428], [2.256, 5.79, -14.444], [-6.771, 6.287, -14.321], [-1.857, 8.93, -14.364], [-0.154, 7.315, -13.574], [1.537, 3.418, -13.47], [-4.654, 5.396, -13.332], [-0.89, 2.586, -13.002], [-0.221, 0.356, -12.347], [-3.322, 8.322, -12.25], [-1.474, 4.922, -12.142], [-0.987, 8.949, -11.602], [2.56, 4.044, -11.343], [-2.89, 1.961, -11.424], [-3.546, 6.009, -11.24], [0.323, 2.859, -10.906], [-5.253, 4.89, -9.868], [0.147, 5.187, -10.154], [0.321, 0.424, -9.906], [-5.33, 7.406, -9.962], [-1.618, 7.055, -9.94], [1.975, 6.55, -9.444], [-3.834, 9.874, -7.932], [-4.044, 4.127, -7.847], [0.01, 4.119, -7.938], [-2.02, 2.758, -7.874], [-5.753, 8.402, -7.816], [-2.018, 8.23, -7.814], [-3.948, 5.514, -5.896], [-7.814, 5.593, -5.888], [0.007, 5.504, -5.929], [-1.974, 6.866, -5.86], [-5.843, 6.962, -5.888], [1.943, 6.946, -5.882], [-1.96, 8.317, -3.921], [-5.881, 8.317, -3.921], [-1.96, 2.772, -3.921], [-3.921, 4.158, -3.921], [-3.921, 9.703, -3.921], [0.0, 4.158, -3.921], [-3.921, 5.545, -1.96], [0.0, 0.0, -1.96], [0.0, 5.545, -1.96], [-1.96, 6.931, -1.96], [-5.881, 6.931, -1.96], [1.96, 6.931, -1.96], [-1.96, 8.317, 0.0], [-5.881, 8.317, 0.0], [-1.96, 2.772, 0.0], [-3.921, 4.158, 0.0], [-3.921, 9.703, 0.0], [0.0, 4.158, 0.0], [-3.921, 5.545, 1.96], [-7.841, 5.545, 1.96], [0.0, 5.545, 1.96], [-1.96, 6.931, 1.96], [-5.881, 6.931, 1.96], [1.96, 6.931, 1.96], [-1.96, 8.317, 3.921], [1.96, 2.772, 3.921], [-1.96, 2.772, 3.921], [-3.921, 4.158, 3.921], [-3.921, 9.703, 3.921], [0.0, 4.158, 3.921], [-3.905, 5.498, 5.934], [-7.894, 5.538, 5.88], [0.029, 5.597, 5.845], [-1.964, 6.929, 5.876], [-5.89, 6.835, 5.823], [1.966, 7.001, 5.946], [-3.995, 9.614, 7.764], [0.063, 4.192, 7.751], [-1.954, 8.351, 7.801], [-1.936, 2.901, 7.929], [-5.934, 8.185, 7.766], [-3.948, 4.262, 8.028], [-2.136, 7.063, 9.82], [0.73, 5.118, 9.866], [3.118, 4.749, 9.938], [-5.776, 7.027, 9.86], [-1.537, 2.226, 10.237], [-4.026, 5.512, 10.209], [0.078, 7.051, 11.06], [-4.151, 8.362, 11.208], [-1.403, 9.099, 11.213], [0.285, 0.82, 11.265], [-0.725, 4.295, 11.565], [1.279, 2.964, 12.111], [-3.733, 5.966, 12.566], [-2.175, 2.534, 12.844], [-0.541, 6.206, 13.221], [-5.832, 5.039, 13.071], [-4.345, 9.784, 13.242], [-0.578, 8.422, 13.965], [0.888, 4.533, 14.084], [-2.277, 4.778, 14.008], [-0.898, 0.9, 14.114], [-3.316, 7.682, 14.118], [-6.147, 7.386, 14.286], [-4.282, 5.624, 15.588], [-2.732, 10.284, 15.588], [1.166, 7.424, 15.665], [-0.237, 2.821, 15.757], [-1.331, 6.566, 15.753], [2.696, 3.777, 15.789], [-6.016, 7.036, 16.946], [-2.114, 4.259, 16.761], [3.156, 6.076, 16.879], [-3.334, 7.886, 16.85], [-0.779, 8.89, 16.777], [0.557, 5.129, 16.829], [-2.729, 10.222, 18.317], [1.171, 7.492, 18.302], [2.503, 3.767, 18.366], [-4.038, 5.614, 18.308], [-1.404, 6.517, 18.323], [-0.154, 2.881, 18.339], [-3.359, 7.919, 19.661], [0.567, 5.168, 19.661], [-6.01, 7.008, 19.674], [-0.793, 8.854, 19.645], [-2.118, 4.224, 19.656], [3.14, 6.09, 19.679], [-2.749, 10.24, 20.984], [1.178, 7.481, 21.002], [2.495, 3.784, 21.043], [-4.022, 5.602, 20.996], [-1.43, 6.528, 20.991], [-0.132, 2.854, 21.007], [-3.389, 7.911, 22.47], [0.518, 5.163, 22.437], [-5.978, 6.987, 22.42], [-0.796, 8.875, 22.446], [-2.086, 4.208, 22.538], [3.132, 6.107, 22.5]]}, "structure_relaxed_in_r2scan": {"lattice_angstrom": [[3.921, 5.545, 0.0], [-7.841, 5.545, 0.0], [-3.062, 3.155, 39.569]], "species": ["V", "V", "V", "V", "V", "V", "Pt", "Pt", "Pt", "Pt", "Pt", "Pt", "Si", "Ge", "Si", "Pt", "Si", "Ge", "Ge", "Pt", "Pt", "Ge", "Pt", "Si", "Si", "Pt", "Pt", "Ge", "Ge", "Si", "Ge", "Ge", "Ge", "Si", "Si", "Si", "Si", "Si", "Si", "Ge", "Ge", "Ge", "Si", "Si", "Si", "Ge", "Ge", "Ge", "Si", "Si", "Si", "Ge", "Ge", "Ge", "Si", "Si", "Si", "Ge", "Ge", "Ge", "Si", "Si", "Si", "Ge", "Ge", "Ge", "Si", "Si", "Si", "Ge", "Ge", "Ge", "Si", "Si", "Si", "Ge", "Ge", "Ge", "Ge", "Ge", "Si", "Si", "Si", "Ge", "Ge", "Si", "Si", "Si", "Ge", "Pt", "Pt", "Pt", "Ge", "Pt", "Pt", "Ge", "Si", "Ge", "Si", "Pt", "Ge", "Pt", "Pt", "Pt", "Pt", "Pt", "Pt", "V", "V", "V", "V", "V", "V", "Pt", "Pt", "Pt", "Pt", "Pt", "Pt", "Pt", "Pt", "Pt", "Pt", "Pt", "Pt", "V", "V", "V", "V", "V", "V", "Pt", "Pt", "Pt", "Pt", "Pt", "Pt", "Pt", "Pt", "Pt", "Pt", "Pt", "Pt"], "cartesian_positions_angstrom": [[-4.826, 5.283, -15.976], [0.291, 7.141, -16.038], [-3.652, 9.858, -15.965], [1.684, 3.466, -15.961], [-2.371, 6.204, -15.938], [-0.951, 2.523, -15.905], [-4.232, 7.544, -14.486], [-2.959, 3.904, -14.51], [-0.481, 5.05, -14.434], [2.261, 5.773, -14.426], [-6.76, 6.276, -14.345], [-1.62, 8.523, -14.375], [0.324, 7.173, -13.544], [1.4, 3.314, -13.516], [-4.738, 5.313, -13.346], [-1.03, 2.559, -12.955], [-0.193, 0.347, -12.367], [-3.293, 8.278, -12.332], [-1.486, 4.968, -12.168], [-1.128, 9.206, -11.555], [2.545, 3.976, -11.457], [-3.164, 2.051, -11.24], [-3.52, 6.045, -11.201], [0.286, 2.885, -10.948], [-5.182, 5.026, -9.724], [0.067, 5.193, -10.164], [0.302, 0.392, -9.962], [-5.412, 7.457, -9.935], [-1.67, 7.162, -9.948], [1.956, 6.516, -9.465], [-3.846, 9.896, -7.915], [-4.035, 4.11, -7.779], [0.022, 4.122, -7.919], [-2.004, 2.751, -7.888], [-5.756, 8.44, -7.774], [-2.04, 8.257, -7.782], [-3.947, 5.529, -5.856], [-7.81, 5.604, -5.879], [0.005, 5.513, -5.923], [-1.978, 6.869, -5.85], [-5.844, 6.971, -5.877], [1.944, 6.946, -5.876], [-1.96, 8.317, -3.921], [-5.881, 8.317, -3.921], [-1.96, 2.772, -3.921], [-3.921, 4.158, -3.921], [-3.921, 9.703, -3.921], [0.0, 4.158, -3.921], [-3.921, 5.545, -1.96], [0.0, 0.0, -1.96], [0.0, 5.545, -1.96], [-1.96, 6.931, -1.96], [-5.881, 6.931, -1.96], [1.96, 6.931, -1.96], [-1.96, 8.317, 0.0], [-5.881, 8.317, 0.0], [-1.96, 2.772, 0.0], [-3.921, 4.158, 0.0], [-3.921, 9.703, 0.0], [0.0, 4.158, 0.0], [-3.921, 5.545, 1.96], [-7.841, 5.545, 1.96], [0.0, 5.545, 1.96], [-1.96, 6.931, 1.96], [-5.881, 6.931, 1.96], [1.96, 6.931, 1.96], [-1.96, 8.317, 3.921], [1.96, 2.772, 3.921], [-1.96, 2.772, 3.921], [-3.921, 4.158, 3.921], [-3.921, 9.703, 3.921], [0.0, 4.158, 3.921], [-3.913, 5.49, 5.941], [-7.895, 5.533, 5.864], [0.032, 5.59, 5.834], [-1.964, 6.91, 5.863], [-5.894, 6.828, 5.81], [1.964, 6.999, 5.944], [-3.98, 9.596, 7.741], [0.066, 4.199, 7.757], [-1.956, 8.309, 7.794], [-1.94, 2.911, 7.931], [-5.926, 8.164, 7.753], [-3.978, 4.252, 8.061], [-2.176, 6.996, 9.808], [0.762, 5.11, 9.856], [3.133, 4.703, 9.908], [-5.755, 6.983, 9.846], [-1.54, 2.206, 10.246], [-4.058, 5.452, 10.299], [0.066, 7.02, 11.094], [-4.138, 8.281, 11.17], [-1.44, 9.008, 11.179], [0.286, 0.757, 11.243], [-0.687, 4.26, 11.544], [1.281, 2.871, 12.117], [-3.736, 6.062, 12.725], [-2.171, 2.529, 12.836], [-0.493, 6.161, 13.236], [-5.76, 4.968, 13.048], [-4.4, 9.962, 12.975], [-0.55, 8.373, 13.961], [0.94, 4.492, 14.022], [-2.216, 4.758, 13.988], [-0.87, 0.923, 14.145], [-3.373, 7.981, 14.069], [-6.1, 7.329, 14.274], [-4.196, 5.708, 15.543], [-2.69, 10.37, 15.531], [1.234, 7.516, 15.639], [-0.192, 2.853, 15.72], [-1.4, 6.631, 15.708], [2.675, 3.852, 15.745], [-6.005, 7.081, 16.92], [-2.096, 4.322, 16.742], [3.153, 6.129, 16.862], [-3.341, 7.96, 16.796], [-0.774, 8.958, 16.708], [0.543, 5.202, 16.764], [-2.716, 10.261, 18.275], [1.177, 7.544, 18.267], [2.498, 3.817, 18.308], [-4.026, 5.671, 18.264], [-1.397, 6.602, 18.271], [-0.144, 2.938, 18.294], [-3.364, 7.971, 19.617], [0.562, 5.222, 19.613], [-6.017, 7.047, 19.634], [-0.78, 8.92, 19.612], [-2.099, 4.287, 19.612], [3.144, 6.136, 19.634], [-2.732, 10.273, 20.945], [1.177, 7.532, 20.965], [2.49, 3.822, 20.979], [-4.019, 5.658, 20.956], [-1.429, 6.598, 20.95], [-0.137, 2.896, 20.971], [-3.387, 7.968, 22.422], [0.511, 5.207, 22.385], [-5.989, 7.039, 22.365], [-0.764, 8.917, 22.423], [-2.092, 4.288, 22.477], [3.125, 6.131, 22.435]]}}], "notes_on_the_results": {"notes": ["at hole barriers under 0.13 eV the Fermi level is inside r²SCAN's own valence band, whose holes may hold the barrier up", "in all of its cells the two crystals have mixed, so the interface isn't abrupt: the barrier there is that of the mixed layer found, and not of the contact's own crystal and face, and the interface energy includes the heat of that reaction, as far as this thin cell and short search let it go", "the search could add or remove atoms at the chemical potentials given, as if from a reservoir, and the interface energy includes what that gained; had the two crystals been their only source, with pure elements left over, the same cells would give 0.24 J/m², or less if those elements reacted in turn"]}, "run_times": ["structure search with the learned potential PET-MAD, 4 runs (100 to 212 atoms): 436 to 1,078 s each on 16 vCPUs (AMD EPYC, Intel Xeon).", "r²SCAN relaxation in our DFT code, 2 runs (100 to 143 atoms): 351 to 384 s each on 16 vCPUs (AMD EPYC, Intel Xeon).", "r²SCAN single point in our DFT code (100 atoms): 471 s on 16 vCPUs (AMD EPYC).", "r²SCAN single point in our DFT code (143 atoms): 241 s on 16 vCPUs (Intel Xeon)."]}